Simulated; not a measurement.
{"formula": "Ba3Au4In7", "space_group": "C2/m", "property": "orbital make-up of the electronic states", "method": {"name": "r²SCAN, with Löwdin's projections of the states", "program": "our DFT code", "known_error": "In our tests on 61 crystals, our DFT code and VASP agreed within 0.05 eV on a centre and 1 point on a share nine times in ten, but another choice of orbitals often changes a share by 10 to 60% of itself, and typically moves a centre by 0.1 eV, or by 0.3 for an early metal's d and 0.7 for a metal's p."}, "notes": ["Our DFT code projects the states on free atoms' orbitals, made orthogonal by Löwdin's method, and our own script averages over energy, so counts and shares are approximate.", "A shell's centre is the mean energy of the middle 80% of its filled states, over all its element's atoms, and its marks are the means around their 10% and 90% points. Its count includes its share of the bonds, so a formally empty shell has one too.", "Energies are from the Fermi level, and states are counted down to −12 eV, or −17 for Ba 5p, In 5s and In 5p. A shell may have gaps between its marks, so its centre is a mean and needn't be a level. Weight in a distant band can pull a mark far out, and the centre too.", "Densities of states are of both spins, and are converged to about 5%, except beside narrow peaks and in dips. Those at the Fermi level are averaged over about 0.1 eV, so beside a steep edge they take in its tail.", "The rest of the states lies in shells that aren't named, such as most elements' outer s, or in no orbital, as between the atoms. Most metals' empty p shells aren't projected on, so their neighbours' counts and shares take in part of that weight.", "The empty d shell of Ba is projected on for the shares, and not for the counts.", "The d shell of Ba is wide enough to take in part of the neighbours' states, so its weight at the Fermi level can be too high.", "These states are calculated without spin–orbit coupling, which would split Au 5d, Ba 5p and In 5p."], "values": {"filled_shells": {"Ba 5p": {"electrons_per_atom": 5.9, "centre_eV": -13.78, "lower_mark_eV": -14.0, "upper_mark_eV": -12.9}, "Au 5d": {"electrons_per_atom": 9.7, "centre_eV": -4.73, "lower_mark_eV": -5.4, "upper_mark_eV": -3.9}, "In 5s": {"electrons_per_atom": 1.4, "centre_eV": -5.29, "lower_mark_eV": -7.9, "upper_mark_eV": -1.6}, "In 5p": {"electrons_per_atom": 2.3, "centre_eV": -2.74, "lower_mark_eV": -7.4, "upper_mark_eV": -0.4}}, "states_at_the_fermi_level_per_eV_per_atom": 0.55, "mean_states_per_eV_per_atom_in_ranges_from_the_fermi_level": {"−1.5 to 0 eV": 0.46, "−0.3 to 0 eV": 0.46, "0 to 0.3 eV": 0.5, "0 to 1.5 eV": 0.44}, "shares_at_the_fermi_level_percent": {"In 5p": 53, "Ba 5d": 26, "In 5s": 7, "Au 5d": 4, "the rest": 9}, "states_at_the_fermi_level_per_eV_per_atom_of_its_element": {"Ba 5d": 0.67, "Au 5d": 0.086, "In 5s": 0.081, "In 5p": 0.59}}, "structure": {"cell": {"a": 17.671, "b": 4.876, "c": 10.426, "beta": 123.55}, "sites": [["Ba", "2a", 0, 0, 0], ["Ba", "4i", 0.3064, 0, 0.3007], ["Au", "4i", 0.1295, 0, 0.8557], ["Au", "4i", 0.3401, 0, 0.7128], ["In", "2c", 0, 0, 0.5], ["In", "4i", 0.1567, 0, 0.4273], ["In", "4i", 0.3265, 0, 0.9728], ["In", "4i", 0.4973, 0, 0.708]], "relaxed_in": "r²SCAN", "starting_structure": "a calculated one from the Alexandria database"}, "ground_state": {"method": "r²SCAN", "program": "our DFT code", "energy_above_hull_meV_per_atom": 47, "magnetic_order": "none"}, "notes_on_the_results": {"notes": ["Within 1.5 eV of the Fermi level the density of states, per eV and atom and averaged over about 0.1 eV, is highest (0.56) at +0.05 eV. Within 1.5 eV of the Fermi level it is lowest (0.33) at +1.40 eV."]}, "run_times": {"this_property": ["Our DFT code, r²SCAN single point with density of states, 2 runs (14 atoms, 8×8×8 k-mesh, 15×15×15 k-mesh for the density of states): 3.4 to 3.6 min each on 16 vCPUs (AMD EPYC).", "Of these, the runs added for the analysis of the shells (methods run: r²SCAN) used 55 vCPU-minutes.", "Of these, the runs added for the analysis of the Fermi level (methods run: r²SCAN) used 57 vCPU-minutes.", "A calculation may also rest on runs that weren't added for it."]}}